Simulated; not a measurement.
{"formula": "ScAl", "space_group": "Pm-3m", "property": "plasma frequency and Fermi velocity", "method": {"name": "r²SCAN", "program": "The DFT code and BoltzTraP2 26.3.1", "known_error": "In our tests on 28 metals, its plasma frequencies missed the measured ones by 13% in the median and were mostly too high, most of all in the magnets Fe and FeSn, at 1.7 and 2.6 times the measured."}, "notes": ["BoltzTraP2 interpolated the bands from 182 irreducible k-points. The sums over the Fermi surface are at 300 K, without spin–orbit coupling. The plasma frequency is Drude's, unscreened. All electrons are taken to have one mean free path λ, which isn't calculated. Correlations that make electrons heavier are left out.", "The remaining notes are on the crystal's structure and ground state.", "A real form can lie above another if it is made at high pressure or temperature. DFT can also misrank two forms, as r²SCAN puts rutile above anatase, and hcp Co above bcc."], "caution": "The crystal's structure or ground state is in some doubt; see the notes after the results.", "structure": {"cell": {"a": 3.37}, "sites": [["Sc", "1a", 0, 0, 0], ["Al", "1b", 0.5, 0.5, 0.5]], "relaxed_in": "r²SCAN", "starting_structure": "a calculated one from the Open Quantum Materials Database"}, "values": {"plasma_frequency_eV": 3.67, "rms_fermi_velocity_1e5_m_per_s": 5.25, "resistivity_times_mean_free_path_1e-16_ohm_m2": 19.6}, "ground_state": {"method": "r²SCAN", "program": "dft", "energy_above_hull_meV_per_atom": 6, "magnetic_order": "none"}, "notes_on_the_results": {"notes": ["On their own k-mesh, these sums have 0.36 states per eV and atom at the Fermi level.", "The remaining notes are on the crystal's structure and ground state.", "The crystal's relaxation began in space group Pmma with 4 atoms in the primitive cell, and ended within 0.03 Å of the higher symmetry of space group Pm-3m.", "The crystal lies 6 meV per atom above another structure of this formula, one from OQMD in space group Pbam."]}, "run_times": {"this_property": ["r²SCAN single point with band energies, 3 runs (2 atoms, 1,024 k-points): from 5 s (bands at 85 k-points) to 7 s (bands at 320 k-points) on 4 vCPUs (Intel Xeon), summing to 19 s.", "BoltzTraP2, band interpolation and Boltzmann transport, 2 runs (2 atoms, 2 bands): 6 s (182 irreducible k-points) and 8 s (85 irreducible k-points) on 4 vCPUs (AMD EPYC).", "Together these used 2.2 vCPU-minutes."]}}